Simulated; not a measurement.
{"formula": "HfPdPt6", "space_group": "P4/mmm", "property": "plasma frequency and Fermi velocity", "method": {"name": "r²SCAN", "program": "The DFT code and BoltzTraP2 26.3.1", "known_error": "In our tests on 28 metals, its plasma frequencies missed the measured ones by 13% in the median and were mostly too high, most of all in the magnets Fe and FeSn, at 1.7 and 2.6 times the measured."}, "notes": ["BoltzTraP2 interpolated the bands from 1035 irreducible k-points. The sums over the Fermi surface are at 300 K, without spin–orbit coupling. The plasma frequency is Drude's, unscreened. All electrons are taken to have one mean free path λ, which isn't calculated. Correlations that make electrons heavier are left out."], "structure": {"cell": {"a": 5.609, "c": 3.976}, "sites": [["Hf", "1a", 0, 0, 0], ["Pd", "1c", 0.5, 0.5, 0], ["Pt", "2f", 0, 0.5, 0], ["Pt", "4k", 0.2502, 0.2502, 0.5]], "relaxed_in": "r²SCAN", "starting_structure": "a calculated one from the Alexandria database"}, "values": {"plasma_frequency_eV": 5.22, "rms_fermi_velocity_1e5_m_per_s": 4.35, "resistivity_times_mean_free_path_1e-16_ohm_m2": 8.83, "lowest_plasma_frequency_eV": 4.97, "highest_plasma_frequency_eV": 5.34, "resistivity_times_mean_free_path_along_best_axis_1e-16_ohm_m2": 8.65, "resistivity_times_mean_free_path_along_worst_axis_1e-16_ohm_m2": 9.22}, "ground_state": {"method": "r²SCAN", "program": "dft", "energy_above_hull_meV_per_atom": 0, "magnetic_order": "none"}, "notes_on_the_results": {"notes": ["The plasma frequency is 5.34 eV in the ab plane and 4.97 along c, with a root mean square of 5.22. On their own k-mesh, these sums have 0.86 states per eV and atom at the Fermi level.", "The resistivity times λ is 8.65 × 10⁻¹⁶ Ω m² in the ab plane and 9.22 along c, with a harmonic mean of 8.83."]}, "run_times": {"this_property": ["r²SCAN single point with band energies, 2 runs (8 atoms, 350 k-points): 11 s (bands at 70 k-points) and 14 s (bands at 165 k-points) on 4 vCPUs (AMD EPYC).", "r²SCAN single point with band energies, 5 runs (8 atoms, 350 k-points): from 11 s (bands at 415 k-points) to 17 s (bands at 320 k-points) on 16 vCPUs (AMD EPYC), summing to 70 s.", "BoltzTraP2, band interpolation and Boltzmann transport, 4 runs (8 atoms, 8 bands): from 7 s (70 irreducible k-points) to 14 s (1,035 irreducible k-points) on 4 vCPUs (AMD EPYC), summing to 36 s.", "Together these used 23 vCPU-minutes."]}}